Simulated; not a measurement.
{"material": "amorphous Ti₅₁Al₄₉ oxide", "nominal_atomic_percent": {"Al": 17.79, "O": 63.7, "Ti": 18.51}, "how_its_cells_were_made": "The learned potential PET-MAD-S 1.6 cooled 6 melts of about 101 atoms (starting temperature 3100 to 3300 K) at 67 to 73 K/ps, with its pressure corrected to DFT's, to 45% of their starting temperature, and then to 300 K in a few ps. VASP, in r²SCAN+rVV10 without spin, then relaxed each glass's atoms and volume at 0 K. Springs kept the hot anions from pairing. So fast a quench leaves more disorder than a real glass has, and the composition may really crystallise or unmix.", "cell": "Number 3 of 6. One cell's values scatter about the glass's.", "atoms_in_the_cell": {"Al": 18, "O": 65, "Ti": 19}, "structure": {"method": "A learned potential's quench, last relaxed in r²SCAN+rVV10 by our DFT code.", "cubic_cell_side_angstrom": 10.436, "positions_angstrom": {"Al": [[10.31, 4.39, 4.91], [2.85, 4.97, 5.1], [1.26, 6.14, 3.08], [9.7, 9.69, 5.58], [5.23, 9.99, 7.69], [4.06, 1.81, 9.07], [7.05, 0.95, 10.21], [1.9, 8.8, 5.15], [5.89, 5.05, 5.51], [0.31, 0.42, 1.04], [8.31, 0.08, 7.83], [5.5, 4.59, 8.58], [5.28, 2.19, 1.35], [9.59, 7.55, 9.06], [3.4, 4.16, 1.78], [5.99, 5.04, 2.29], [7.31, 8.7, 9.91], [1.6, 8.58, 2.09]], "O": [[4.08, 3.62, 8.71], [3.39, 9.74, 4.92], [4.3, 5.86, 5.54], [8.2, 9.15, 6.56], [1.85, 9.95, 7.95], [8.83, 4.52, 5.82], [10.32, 9.28, 1.97], [7.53, 9.95, 0.8], [6.63, 10.05, 8.79], [4.55, 5.8, 1.56], [0.39, 8.33, 6.08], [9.36, 3.58, 0.51], [7.1, 2.08, 1.3], [4.53, 1.12, 7.4], [4.89, 0.61, 2.09], [6.0, 8.66, 3.8], [8.95, 9.2, 9.12], [6.63, 6.65, 6.31], [3.24, 9.31, 2.35], [1.64, 7.73, 3.75], [7.43, 1.24, 6.57], [7.87, 6.99, 9.49], [6.48, 4.44, 7.17], [2.35, 2.03, 8.71], [6.23, 5.06, 10.11], [10.0, 6.15, 10.22], [1.77, 5.44, 8.34], [0.36, 2.83, 4.33], [2.05, 1.38, 6.04], [3.18, 2.06, 3.96], [5.57, 1.88, 10.0], [9.9, 0.47, 6.96], [7.96, 2.73, 3.83], [4.77, 6.23, 8.38], [3.68, 0.16, 9.92], [7.7, 4.96, 1.77], [2.21, 4.68, 0.54], [1.18, 5.43, 5.6], [4.17, 8.7, 8.28], [8.46, 9.76, 4.18], [3.05, 7.3, 10.16], [8.26, 1.52, 9.06], [8.26, 7.64, 2.18], [2.7, 7.57, 6.43], [6.58, 5.52, 3.89], [8.51, 4.39, 8.72], [1.28, 6.93, 1.52], [1.68, 9.64, 0.49], [8.52, 7.15, 4.78], [3.03, 3.63, 6.23], [5.59, 8.86, 6.38], [10.1, 5.37, 3.39], [5.79, 8.05, 0.19], [9.6, 6.59, 7.5], [5.45, 0.84, 4.71], [5.44, 3.25, 5.31], [0.72, 10.19, 4.56], [1.54, 1.07, 2.19], [0.39, 3.05, 7.85], [0.22, 1.32, 9.95], [0.98, 7.76, 8.84], [2.55, 4.89, 3.32], [5.07, 3.58, 2.41], [9.35, 1.1, 1.99], [3.48, 2.42, 0.98]], "Ti": [[4.56, 7.34, 6.9], [1.11, 1.1, 7.56], [1.49, 6.11, 10.24], [8.36, 6.23, 3.29], [3.97, 1.89, 5.57], [7.15, 8.33, 5.32], [6.85, 1.98, 5.12], [3.15, 0.51, 1.25], [9.66, 2.7, 9.32], [8.56, 9.47, 2.36], [1.42, 1.43, 4.11], [2.29, 3.73, 7.93], [8.16, 5.44, 7.14], [4.82, 6.68, 10.35], [8.55, 2.7, 2.1], [4.65, 9.83, 3.61], [2.59, 9.05, 9.3], [1.02, 6.9, 7.08], [8.24, 5.27, 10.32]]}}, "density": {"method": "The volume that VASP's r²SCAN+rVV10 gave after the learned potential's quench.", "known_error": "It was 4% from the measured density (root mean square) in 45 oxide glasses and dense films.", "g_per_cm3": 3.56}, "thermal_conductivity": {"method": "Calculated by the harmonic theory of Allen and Feldman, in r²SCAN+rVV10 without spin, by our plane-wave PAW DFT code. That relaxed the cell's atoms again at its volume, to 0.003 eV/Å, and found its force constants by perturbation theory, at 500 eV and Γ. They were interpolated to 4×4×4 wavevectors, with the long-ranged forces of the Born charges. A mode's diffusivity sums its couplings to the others by the heat flux, and we gave that sum's delta function a Gaussian's standard deviation of 1.3 meV, which is four spacings of the lower half of the modes. The modes have Bose–Einstein statistics, and the structure is frozen at every temperature. Anharmonicity, the long free paths of sound waves, any electrons' heat and a film's interfaces are left out.", "known_error": "It usually reads low, and it failed its check on films. For about 55 bulk oxide glasses at room temperature, it gave a median 0.8 of the measured value, and 0.65 to 1.1 for eight in ten. About a quarter of those were measured as diffusivities, which we multiplied by our own heat capacities. For 19 oxide and nitride films the median was 0.8 too, but that range was 0.5 to 1.6, and it predicted the changes between one laboratory's films no better than assuming none. In–Zn and In–Ga–Zn oxides read 0.45 to 0.75, and no oxide of Hf or Zr could be checked. Other temperatures are nearly unchecked, and the cold values can be much lower still, as Si₃N₄'s was at 100 K.", "at_300_k_w_per_m_k": 1.32, "along_x_y_and_z_at_300_k_w_per_m_k": [1.47, 1.21, 1.27], "by_temperature_w_per_m_k": {"100 K": 0.541, "150 K": 0.83, "200 K": 1.05, "250 K": 1.2, "300 K": 1.32, "400 K": 1.46, "500 K": 1.54, "600 K": 1.59}}, "dielectric_response": {"method": "Perturbation theory in r²SCAN+rVV10 by our DFT code, on a shifted 2×2×2 mesh, with the ions' part from the harmonic modes at Γ. One soft mode can dominate that part in a cell.", "known_error": "These weren't themselves checked against measurements. In 356 oxide cells both constants were a median 2% above those of a method in VASP, whose static constant erred by about 25% against measured oxides. That one was 1.6 to 1.8 times too high for five of nine films with much La or Zr, and only 0.4 to 0.6 of the four highest measured constants, those of Nb₂O₅, SrTa₂O₆, LaLuO₃ and a bismuth borate.", "electronic_dielectric_constant": 4.16, "static_dielectric_constant": 15.1, "mean_born_charges_e": {"Al": 3.15, "O": -2.24, "Ti": 4.66}}, "run_times": ["r²SCAN+rVV10 relaxation, perturbation theory with a field and Allen–Feldman sums in our DFT code (102 atoms): 487 s on 16 vCPUs (AMD EPYC)."]}